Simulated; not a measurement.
{"formula": "Ca2Au4Zn3", "space_group": "Cmce", "property": "relaxed structure and formation energy", "method": {"name": "r²SCAN", "program": "our DFT code", "known_error": "On alloys and other crystals with few anions or none in our tests, it missed measured formation enthalpies by 0.05 eV per atom and volumes by 1.5% on average. Its competing phases and elements may have used any of our builds. Put on one zero, their energies agreed within 0.13 meV per atom in nine of ten, but about one magnetic run in fifty ended in another state."}, "notes": ["A learned potential took the relaxation's first steps, and DFT finished it. No distortion of lower symmetry was looked for, except any that an order of spins or orbitals brings, so the crystal may be unstable against one.", "The values with spin–orbit coupling rest on a further run, with no atom moved. All the others leave it out. In our tests on six compounds, our DFT code and VASP differed by 0.01 eV per atom on average in the coupling's effect on the formation energy.", "The hull is built from a list of measured and predicted phases of these elements, in the same method. Most of those were relaxed by a learned potential and then loosely by DFT, which in a few left the potential's cell as it was.", "In our tests the cohesive energies of 22 transition metals missed by 0.4 eV per atom on average, and a compound carries its elements' errors in proportion.", "The states at the Fermi level are averaged over about 0.1 eV.", "A label such as Au1 counts that element's sites, in the structure's order.", "The formation energy is relative to fcc Ca, fcc Au and hcp Zn.", "Our list of phases has no other structure of this formula, so none was compared."], "values": {"formation_energy_eV_per_atom": -0.583, "energy_above_hull_meV_per_atom": 6, "cohesive_energy_eV_per_atom": 3.06, "band_gap_eV": 0.0, "states_at_fermi_level_per_eV_per_atom": 0.31, "unenhanced_sommerfeld_coefficient_mJ_per_K2_per_mol_of_atoms": 0.74, "density_g_per_cm3": 10.16, "volume_Å3_per_atom": 19.33, "magnetic_order": "none", "formation_energy_with_spin_orbit_eV_per_atom": -0.594, "band_gap_with_spin_orbit_eV": 0.0, "states_at_fermi_level_with_spin_orbit_per_eV_per_atom": 0.32, "dimensions_of_bonding": 3, "is_polar": false, "nearest_neighbours_Å": {"Au–Zn": 2.57, "Ca–Au": 3.14}, "neighbours": {"Ca": "8 Au (4 at 3.14, 3 at 3.21 and 1 at 3.29 Å), 7 Zn at 3.14 to 3.64 Å and 3 Ca (1 at 3.71 and 2 at 3.82 Å)", "Au1": "3 Zn (2 at 2.57 and 1 at 2.66 Å), 4 Au (2 at 2.89 and 2 at 3.26 Å) and 4 Ca (2 at 3.14 and 2 at 3.21 Å)", "Au2": "5 Zn (2 at 2.65, 2 at 2.68 and 1 at 2.85 Å), 4 Ca (2 at 3.14, 1 at 3.21 and 1 at 3.29 Å) and 2 Au at 3.26 Å", "Zn1": "6 Au (4 at 2.57 and 2 at 2.85 Å) and 6 Ca (4 at 3.43 and 2 at 3.64 Å) [distorted icosahedron]", "Zn2": "5 Au (2 at 2.65, 1 at 2.66 and 2 at 2.68 Å), 2 Zn at 2.89 Å and 4 Ca (2 at 3.14 and 2 at 3.51 Å)"}, "lowest_mixture_of_other_formulas": [{"formula": "CaAu2Zn2", "space_group": "I4/mmm", "share_of_atoms": 0.556, "formation_energy_eV_per_atom": -0.547, "structure_is_from": "OQMD"}, {"formula": "CaAu2Zn", "space_group": "Pnma", "share_of_atoms": 0.444, "formation_energy_eV_per_atom": -0.64, "structure_is_from": "OQMD"}], "energy_above_that_mixture_meV_per_atom": 6}, "structure": {"cell": {"a": 5.77, "b": 15.448, "c": 7.808}, "sites": [["Ca", "8f", 0, 0.1113, 0.4104], ["Au", "8e", 0.25, 0.4445, 0.25], ["Au", "8f", 0, 0.1839, 0.0256], ["Zn", "4a", 0, 0, 0], ["Zn", "8e", 0.25, 0.2725, 0.25]], "relaxed_in": "r²SCAN", "before_relaxation": {"source": "a calculated one from the Alexandria database", "space_group": "Cmce", "cell": {"a": 5.826, "b": 15.534, "c": 7.971}, "sites": [["Ca", "8f", 0, 0.1118, 0.4117], ["Au", "8e", 0.25, 0.4461, 0.25], ["Au", "8f", 0, 0.183, 0.0284], ["Zn", "4a", 0, 0, 0], ["Zn", "8e", 0.25, 0.2735, 0.25]]}}, "notes_on_the_results": {"notes": ["The relaxed crystal is itself among the listed phases, one from Alexandria.", "No lower state came from starting with parallel spins."]}, "run_times": {"relaxation_and_ground_state": ["The learned potential PET-MAD, first guess at the structure, which DFT may not use (18 atoms): 14 s on 4 vCPUs (AMD EPYC).", "Our DFT code, r²SCAN single point, 2 runs (18 atoms): 25 s (24 k-points, spin-polarised) and 33 s (96 k-points, light settings) on 4 vCPUs (Intel Xeon).", "Our DFT code, r²SCAN single point, 3 runs (18 atoms): from 11 s (96 k-points, spin-polarised, light settings) to 19 s (300 k-points) on 16 vCPUs (AMD EPYC), summing to 43 s.", "Our DFT code, r²SCAN relaxation, 2 runs (18 atoms, 5 steps): 21 s (120 k-points) and 29 s (300 k-points) on 16 vCPUs (AMD EPYC).", "Our DFT code, r²SCAN single point with band energies (18 atoms, 144 k-points, bands at 136 k-points): 29 s on 16 vCPUs (AMD EPYC).", "Our DFT code, r²SCAN single point with density of states (18 atoms, 60 k-points, 480-point k-mesh for the density of states): 21 s on 16 vCPUs (AMD EPYC).", "Our DFT code, r²SCAN+SOC single point with density of states (18 atoms, 60 k-points, 480-point k-mesh for the density of states): 79 s on 16 vCPUs (AMD EPYC).", "Together these used 64 vCPU-minutes."]}}